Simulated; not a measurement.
{"formula": "Zr6Co2Sn", "space_group": "Immm", "property": "electric field gradients and quadrupole couplings", "method": {"name": "r²SCAN", "program": "dft", "known_error": "In our tests on 74 crystals, none a known magnet or with a U, 83 quadrupole couplings lay typically 10% from the measured ones, but small ones can be far off, and in four salts with nearly degenerate d orbitals Fe's Mössbauer splittings were mostly 1.6 to 3 times too large."}, "notes": ["The gradients are for atoms at rest. Vzz is the tensor's principal value of largest size. A coupling is the size of eQVzz/h, for the isotope's tabulated quadrupole moment Q (Stone, IAEA, INDC(NDS)-0833, 2021). A site's number counts its element's sites in the structure's order.", "Spin–orbit coupling is left out, which can move the gradients at and beside Sn. In our tests it moved some heavy elements' by next to nothing, and Bi's in Bi₂Se₃ by over half.", "The gradients are those of the magnetic state, whose order, uneven filling of the orbitals or slight distortion can give a site a gradient or an asymmetry that the structure's symmetry forbids. Where it makes a site's atoms differ, the largest is given. An NQR line leaves out the hyperfine field of that order, which would split it.", "The remaining notes are on the crystal's structure and ground state.", "r²SCAN puts the magnetic metals Cr, Fe and Co too low in energy beside many of their compounds, so one that has been made can seem unstable, most of all where that element is among its competing phases.", "r²SCAN can give a metal moments that are too large, or that the real one lacks, and can choose the wrong order."], "caution": "Some of these results are doubtful; see the notes after them.", "structure": {"cell": {"a": 8.399, "b": 8.716, "c": 10.048}, "sites": [["Zr", "8l", 0, 0.3001, 0.2371], ["Zr", "8m", 0.1853, 0, 0.1722], ["Zr", "8n", 0.3015, 0.3135, 0], ["Co", "4g", 0, 0.1655, 0], ["Co", "4i", 0, 0, 0.3751], ["Sn", "2b", 0, 0.5, 0.5], ["Sn", "2d", 0.5, 0, 0.5]], "relaxed_in": "r²SCAN", "starting_structure": "a calculated one from the Alexandria database"}, "values": {"sites": {"Zr1": {"Vzz_1e21_V_per_m2": 7.02, "asymmetry": 0.4, "isotope": "91Zr", "quadrupole_coupling_size_MHz": 29.9, "highest_NQR_line_MHz": 8.71}, "Zr2": {"Vzz_1e21_V_per_m2": 1.34, "asymmetry": 0.84, "isotope": "91Zr", "quadrupole_coupling_size_MHz": 5.71, "highest_NQR_line_MHz": 1.55}, "Zr3": {"Vzz_1e21_V_per_m2": -11.6, "asymmetry": 0.6, "isotope": "91Zr", "quadrupole_coupling_size_MHz": 49.3, "highest_NQR_line_MHz": 13.9}, "Co1": {"Vzz_1e21_V_per_m2": 2.03, "asymmetry": 0.38, "Vzz_axis": "along b (along its bonds to Co and Sn)", "isotope": "59Co", "quadrupole_coupling_size_MHz": 20.6, "highest_NQR_line_MHz": 4.36}, "Co2": {"Vzz_1e21_V_per_m2": 7.0, "asymmetry": 0.59, "Vzz_axis": "along a", "isotope": "59Co", "quadrupole_coupling_size_MHz": 71.1, "highest_NQR_line_MHz": 14.7}, "Sn1": {"Vzz_1e21_V_per_m2": -0.96, "asymmetry": 0.03}, "Sn2": {"Vzz_1e21_V_per_m2": -0.5, "asymmetry": 0.49}}}, "ground_state": {"method": "r²SCAN", "program": "dft", "energy_above_hull_meV_per_atom": 116, "magnetic_order": "ferrimagnetic", "kind_of_order_is_decided_in_this_method": false}, "notes_on_the_results": {"notes": ["By Löwdin's projections, Co1's d orbitals hold 7.81 electrons, and dxy + dx²−y² − (dxz + dyz)/2 − dz² is +0.02, with z along the axis of Vzz; Co2's d orbitals hold 7.86 electrons, and dxy + dx²−y² − (dxz + dyz)/2 − dz² is −0.06, with z along the axis of Vzz. These counts move charge from anions to cations, so they compare only between sites with like neighbours, and to about 0.03 electron. A positive imbalance makes Vzz more positive, but uneven p orbitals, which aren't counted, often outweigh it.", "At Zr1, Zr2, Zr3, Sn1 and Sn2, a coarser mesh of k-points may change the gradient by up to a quarter, or by 0.04 × 10²¹ V/m² where it is small.", "Where the asymmetry is near 1, Vzz's sign and axis say little.", "The remaining notes are on the crystal's structure and ground state.", "The magnetic order is undecided, since the lowest states are too close to rank with confidence."]}, "run_times": {"this_property": ["r²SCAN single point with electric field gradients, 2 runs (18 atoms, spin-polarised): 3.9 min (256 k-points) and 6.9 min (8×8×8 k-mesh) on 16 vCPUs (Intel Xeon).", "r²SCAN single point (18 atoms, 256 k-points, spin-polarised): 4.6 min on 16 vCPUs (Intel Xeon).", "Together these used 4.1 vCPU-hours."]}}